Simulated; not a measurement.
{"formula": "Zn3InGaO6", "space_group": "R3m", "property": "point defect", "of": {"defect": "Fe on Zn's site", "site": ["Zn", "3a", 0, 0, 0.1243]}, "method": {"name": "r²SCAN supercell at one k-point, searched from several starting structures in PBEsol, relaxed in VASP, given its energies by single points in our DFT code, corrected for its size, and set against HSE06's band edges", "program": "VASP 6.6.1 for the supercells' structures, with our DFT code for their energies, our DFT code for the band edges and the permittivity, and pydefect 0.10.1 for the correction", "known_error": "Twenty-nine levels of Ti to Cu, nearly all in tetrahedral semiconductors, were 0.2 eV from measured ones on average, but both in gaps of over 3.5 eV were 0.8 too high; formation energies were 0.5 eV off for Schottky and Frenkel pairs, nearly all in halides, and a like calculation of neutral oxygen vacancies was 0.8 eV off. All those tests but the oxygen vacancies' had VASP's energies for the supercells, and not our DFT code's. The cells weren't relaxed again in our DFT code, which would usually change the energies only slightly. A capture's relaxation and emission peak are more sensitive to that."}, "notes": ["Where Fe has a partly filled d or f shell, its levels are less sure, since r²SCAN misplaces such a shell.", "The remaining notes are on the crystal's structure and ground state.", "The gap of an oxide of Zn, Cd, In or tetravalent Sn in r²SCAN is often half the real one."], "caution": "Some of these results are doubtful; see the notes after them.", "values": {"host_band_gap_eV": 2.8, "stable_charges": [2, 1, 0], "further_charges_may_be_stable": true, "transition_levels": [{"charges": "+2/+1", "above_valence_band_eV": 0.38, "below_conduction_band_eV": 2.42}, {"charges": "+1/0", "above_valence_band_eV": null, "below_conduction_band_eV": null}], "formation_energy_with_fermi_level_at_valence_band_top_eV": {"+2": -2.82, "+1": -2.44, "0": null}, "formation_energy_with_fermi_level_in_mid_gap_eV": -1.05, "growth_for_these_energies": {"favours_the_defect": "most", "chemical_potentials_from_elements_at_0_K_eV": {"Fe": 0.0, "Zn": -0.41}, "in_equilibrium_with": ["the phases into which the crystal would decompose, in its place", "elemental Fe", "solid ZnO from the Materials Project", "solid Fe₃O₄ from the Materials Project"]}, "unpaired_electrons": {"+2": 4, "+1": 5}, "capture_of_a_carrier": {"charge_before": 2, "captures": "electron", "zero_phonon_line_eV": 2.42, "relaxation_energy_eV": 0.97, "mean_phonon_energy_meV": 67, "huang_rhys_factor": 14.5, "classical_barrier_to_nonradiative_capture_eV": 0.54, "emission_peak_if_radiative_eV": 1.45, "emission_width_at_300_K_eV": 0.65}}, "structure": {"cell": {"a": 3.288, "c": 41.393}, "sites": [["Zn", "3a", 0, 0, 0], ["Zn", "3a", 0, 0, 0.1243], ["Zn", "3a", 0, 0, 0.5197], ["In", "3a", 0, 0, 0.2599], ["Ga", "3a", 0, 0, 0.3955], ["O", "3a", 0, 0, 0.0624], ["O", "3a", 0, 0, 0.1719], ["O", "3a", 0, 0, 0.3481], ["O", "3a", 0, 0, 0.4431], ["O", "3a", 0, 0, 0.5671], ["O", "3a", 0, 0, 0.9528]], "relaxed_in": "r²SCAN", "starting_structure": "a calculated one from the Materials Project"}, "ground_state": {"method": "r²SCAN", "program": "our DFT code", "energy_above_hull_meV_per_atom": 14, "magnetic_order": "none"}, "notes_on_the_results": {"notes": ["Charges from +2 to −2 were calculated, in a supercell of 99 atoms whose images lie 9.9 Å apart. There, at one mean-value k-point, away from Γ, VASP relaxed 28 defect structures with PBEsol, and then, with r²SCAN, the best at each charge that the defect held. A relaxation stops, often at its first step in the second functional, once it is predicted to gain under 4 meV more in the first or 8 meV in the second, and that gain is counted. One that runs out of steps may have up to 50 meV left. The size correction (after Kumagai and Oba) uses a static permittivity of 9.6 to 11.5 by axis. Of three sites it is on the one that is lowest at a charge of 0, by 0.07 and 0.49 eV in PBEsol. Its other charges were started only there, and on another site its levels may differ.", "Aligned by the mean electrostatic potential, HSE06's valence-band top lies 0.92 eV below r²SCAN's, and its conduction-band bottom 0.32 eV above r²SCAN's, whose gap is 1.55 eV with the supercell's settings. Unless it is said below, a deep level stays put while those edges move, so its depth changes by that edge's shift.", "The formation energies and levels are from single points in our DFT code with r²SCAN, at the same k-point, on the structures that VASP relaxed: the perfect cell's and the defect's at charges of +2, +1 and 0. The elements' energies are our DFT code's too, as the chemical potentials are. The structures, the spins, the orbitals that decide which states count, the band masses and the relaxation that follows a capture are VASP's. So are r²SCAN's own gap and band edges above. Any other structure's energy is VASP's, plus the two codes' difference at the nearest of those charges.", "The level (+1/0) isn't given: a further electron may well be held like the one before it, but this method can't show how deeply. It isn't known whether the defect can turn negative.", "At a charge of +1, with five unpaired electrons and 84% of the atoms' spin on one Fe, it has 4 O at 1.91 Å, where Zn had 4 O at 1.99 Å. At a charge of +2, with four unpaired electrons and 83% of the atoms' spin on one Fe, it has 5 O at 1.80 to 2.08 Å, where Zn had 4 O at 1.99 Å.", "These energies put the crystal 14 meV per atom above its competing phases of other formulas, which is within the functional's error, so it is taken as level with them, which narrows the chemical potentials' range or fixes them.", "At a charge of +2 the defect can capture an electron from the conduction-band bottom, which frees 2.42 eV. The atoms then move, by 2.0 amu^½ Å in mass-weighted distance, and give 0.97 eV to phonons, so the emission peaks at 1.45 eV. Of that relaxation, 0.21 eV is the correction for the cell's size, mostly for the ions' polarisation beyond it. The motion and its forces are only those within the cell. By the forces that set off that motion, the phonons' mean energy is 67 meV, and so the Huang–Rhys factor is 15. That makes the band 0.60 eV wide at half its height in the cold, and 0.65 eV at 300 K. The two states' parabolas cross 0.54 eV up, which is the classical barrier to capture without light. Any error in HSE06's gap passes into these energies. Stiff modes rule the phonons' mean energy, so the Huang–Rhys factor is a lower bound. This isn't the light of a transition within Fe's own d or f shells, which wasn't calculated. In our tests in GaN, this method's emission peaks were 0.15 to 0.9 eV too low.", "These further numbers aren't settled. By r²SCAN's own states, at +2, +1, 0 and −1, (+1/0) lies 0.27 eV inside the conduction band.", "These numbers aren't settled, and are only for information. With the Fermi level at the valence-band top, the formation energy came out at 0.32 eV or less at a charge of 0. A bound isn't a run's energy, but that of the next charge with a weakly bound carrier added.", "O₂ is taken as no richer than at 1000 K and 1 bar, and all else is at 0 K. With the Fermi level less than 2.44 eV above the valence-band top its energy is below zero, so it would form until it had pushed the Fermi level back.", "The level (+2/+1) lies inside r²SCAN's own valence band, and would leave the gap if it moved with that edge to HSE06's. An electron that might trap itself beside it wasn't sought. Only the nearest neighbours are listed, so longer bonds may be left out. HSE06 often makes so wide a gap too narrow, by a few tenths of an eV or, in the widest, by over 2 eV, so levels may lie further from one edge or both than is given, and one just inside the true gap may be missed. The edges' error also passes into the formation energies of charged states, and of those with a shallow or localised carrier."]}, "run_times": {"this_property": ["Our DFT code, r²SCAN single point, 5 runs: from 7 s (11 atoms, 100 k-points) to 2.1 min (99 atoms, 1 k-point, spin-polarised) on 4 vCPUs (Intel Xeon), summing to 6.2 min.", "Our DFT code, HSE06 single point with band energies (11 atoms, 100 k-points, bands at 1 k-point): 48 s on 16 vCPUs (AMD EPYC).", "Our DFT code, r²SCAN single point with band energies (11 atoms, 169 k-points, bands at 4 k-points): 10 s on 4 vCPUs (AMD EPYC).", "Our DFT code, r²SCAN DFPT Γ-point phonons, permittivity and Born charges with their ground state (11 atoms, 128 k-points, further k-points of its own for the field's response): 62 s on 16 vCPUs (AMD EPYC).", "pydefect, finite-size charge corrections, 26 runs: 2 to 3 s each on 4 vCPUs, summing to 59 s.", "Its runs, timed or not, include those on the perfect crystal, and any on an element, but not those behind its hull of competing phases."]}}